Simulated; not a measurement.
{"formula": "NaBaSbS3", "space_group": "P2_1/c", "property": "Seebeck coefficient against doping and temperature", "of": {"carriers": "electrons"}, "method": {"name": "Boltzmann equation at a constant relaxation time, on r²SCAN's bands with spin–orbit coupling and without rVV10", "program": "The DFT code and BoltzTraP2 26.3.1", "known_error": "In our only tests with gaps over 1 eV in r²SCAN, on three oxides and TiCoSb, whose gaps reach 2.2 eV, it fell short of all 14 measured coefficients, typically by a third. Our checks add no k-points between the lines that a note describes, so a value can occasionally be off by several times what they show, above all where many bands cross near an edge, as in a supercell."}, "notes": ["Each mass is that of one parabolic band with as many electrons and the same conductivity or Seebeck coefficient.", "While one sign of carrier conducts, the coefficient depends on how the relaxation time changes with energy, and not on its length. The second set of values has scattering in proportion to the density of states, which in doped crystals missed measurements by more, nearly always falling short, and sometimes had the wrong sign.", "The highest power factor is sought among the dopings of 10¹⁷ to 10²¹ per cm³ that give the coefficient the carriers' own sign, and leave the Fermi level within 0.5 eV of the gap.", "Doping only moves the Fermi level in the static crystal's bands, which is crude at 10²¹ per cm³. Phonon drag and polarons are left out, and whether the crystal can be so doped or so heated isn't calculated.", "The remaining notes are on the crystal's structure and ground state.", "The gap in r²SCAN+rVV10 is typically 20 to 30% too narrow, by our tests."], "caution": "Some of these results are doubtful; see the notes after them.", "structure": {"cell": {"a": 6.059, "b": 14.215, "c": 7.785, "beta": 105.29}, "sites": [["Na", "4e", 0.2471, 0.2098, 0.0674], ["Ba", "4e", 0.3319, 0.5816, 0.7266], ["Sb", "4e", 0.127, 0.5976, 0.1656], ["S", "4e", 0.1946, 0.0421, 0.8581], ["S", "4e", 0.2414, 0.7175, 0.3924], ["S", "4e", 0.2866, 0.1199, 0.3901]], "relaxed_in": "r²SCAN+rVV10", "starting_structure": "a measured one from the Crystallography Open Database"}, "values": {"net_doping_per_cm3": [1e+18, 1e+19, 1e+20, 1e+21], "seebeck_coefficient_microvolt_per_K": {"300 K": [-554, -356, -164, -43], "600 K": [-631, -433, -238, -74], "900 K": [-675, -477, -281, -99]}, "seebeck_coefficient_with_scattering_by_density_of_states_microvolt_per_K": {"300 K": [-517, -321, -142, -33], "600 K": [-595, -397, -202, -50], "900 K": [-638, -440, -243, -67]}, "seebeck_coefficient_by_axis_microvolt_per_K": {"best conducting": {"300 K": [-557, -359, -167, -41], "600 K": [-632, -434, -239, -70], "900 K": [-675, -476, -280, -95]}, "second": {"300 K": [-527, -330, -146, -74], "600 K": [-631, -433, -244, -113], "900 K": [-696, -498, -305, -132]}, "third": {"300 K": [-548, -349, -147, -36], "600 K": [-607, -409, -212, -77], "900 K": [-658, -460, -265, -108]}}, "conductivity_over_relaxation_time_1e18_per_ohm_m_s": {"300 K": [0.038, 0.38, 3.6, 26], "600 K": [0.033, 0.32, 3.1, 24], "900 K": [0.028, 0.28, 2.8, 22]}, "conductivity_over_relaxation_time_by_axis_1e18_per_ohm_m_s": {"best conducting": {"300 K": [0.099, 0.98, 9.5, 70], "600 K": [0.086, 0.86, 8.3, 65], "900 K": [0.075, 0.75, 7.3, 58]}, "second": {"300 K": [0.0088, 0.086, 0.72, 5.2], "600 K": [0.0066, 0.065, 0.62, 5.8], "900 K": [0.006, 0.06, 0.59, 5.8]}, "third": {"300 K": [0.007, 0.069, 0.65, 2.7], "600 K": [0.0052, 0.051, 0.48, 2.8], "900 K": [0.0041, 0.041, 0.39, 2.8]}}, "fermi_level_above_the_conduction_band_bottom_eV": {"300 K": [-0.1, -0.04, 0.03, 0.2], "600 K": [-0.26, -0.14, -0.01, 0.19], "900 K": [-0.44, -0.26, -0.08, 0.18]}, "conductivity_mass_in_electron_masses": {"300 K": [0.74, 0.74, 0.78, 1.1], "600 K": [0.87, 0.87, 0.9, 1.2], "900 K": [0.99, 1.0, 1.0, 1.3]}, "seebeck_mass_in_electron_masses": {"300 K": [1.6, 1.6, 1.5, 1.5], "600 K": [1.4, 1.4, 1.4, 1.3], "900 K": [1.4, 1.4, 1.3, 1.2]}, "highest_power_factor_over_relaxation_time_1e10_W_per_m_K2_s": {"300 K": 9.8, "600 K": 20, "900 K": 29}, "doping_at_that_power_factor_per_cm3": {"300 K": 1e+20, "600 K": 3e+20, "900 K": 4e+20}, "seebeck_coefficient_at_that_power_factor_microvolt_per_K": {"300 K": -167, "600 K": -162, "900 K": -174}, "gap_of_these_bands_eV": 2.25}, "ground_state": {"method": "r²SCAN+rVV10", "program": "dft", "energy_above_hull_meV_per_atom": 0, "magnetic_order": "none"}, "notes_on_the_results": {"notes": ["The bands have a gap of 2.25 eV, against a gap of 2.31 eV without spin–orbit coupling.", "The sums count the calculated bands' states within 1.2 eV of the band edges, with BoltzTraP2's limit on the Fermi function's argument (fd._FD_XMAX) set to 60. For the second set, our script finds the mean squared velocity at each energy in bins of 0.005 meV, on up to eight randomly shifted k-meshes.", "BoltzTraP2 interpolated the bands from 441 k-points that symmetry leaves distinct, and misses further points near the edges by about 1 meV. The crystal's lattice planes lie up to 14.2 Å apart, so each k-point near a band edge was put on a line of 16 across the zone, at right angles to those planes. As a check, the sums were repeated with lines of half as many, and with a Fourier series that is smoother from one line to the next, each time with other random shifts. That changes the given tables of Seebeck coefficients and conductivities by 4% or less, with a coefficient's size taken as at least 86 μV/K and at most 500.", "The values without an axis are for grains of all orientations side by side. In so low a symmetry the axes are the conductivity's principal ones, which are found anew at each doping and temperature. It can conduct under 5% as well along the third as it does at best, so the coefficient there is of little use."]}, "run_times": {"this_property": ["r²SCAN single point (24 atoms, 20 k-points): 15 s on 4 vCPUs (AMD EPYC).", "r²SCAN single point (24 atoms, 72 k-points): 23 s on 16 vCPUs (AMD EPYC).", "r²SCAN single point with band energies, 3 runs (24 atoms, 20 k-points): from 11 s (bands at 15 k-points) to 26 s (bands at 50 k-points) on 16 vCPUs (AMD EPYC), summing to 51 s.", "r²SCAN+SOC single point with band energies, 3 runs (24 atoms, 20 k-points): from 68 s (bands at 29 k-points) to 2.1 min (bands at 56 k-points) on 16 vCPUs (Intel Xeon), summing to 4.8 min.", "r²SCAN+SOC single point with band energies, 2 runs (24 atoms, 20 k-points, bands at 159 k-points): 5.1 to 7.8 min each on 16 vCPUs (Intel Xeon).", "BoltzTraP2, band interpolation and Boltzmann transport, 3 runs (24 atoms, 21 bands): from 17 s (237 irreducible k-points) to 23 s (441 irreducible k-points) on 4 vCPUs (AMD EPYC), summing to 61 s.", "Together these used 5.2 vCPU-hours."]}}